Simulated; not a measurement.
{"formula": "YbMgGa4", "space_group": "P-6m2", "property": "Seebeck coefficient against doping and temperature", "of": {"carriers": "holes"}, "method": {"name": "Boltzmann equation at a constant relaxation time, on r²SCAN's bands with spin–orbit coupling", "program": "The DFT code and BoltzTraP2 26.3.1", "known_error": "In our tests on six undoped semimetals at 300 K, it had the wrong sign in four, and missed the measured coefficients by 9 to 177 μV/K. In later tests with the DFT code on ScAs and WSi₂, whose bands overlap by over 1 eV, it had the right signs, and missed their small coefficients by up to 7 μV/K. Our only test on a doped crystal whose bands overlap by over 0.1 eV in r²SCAN was Cu₃SbSe₄, which is really a semiconductor, and there it missed measured coefficients by up to 340 μV/K."}, "notes": ["Each mass is that of one parabolic band with as many holes and the same conductivity or Seebeck coefficient. Those are of the holes alone, and count the undoped crystal's own among them. The Seebeck mass is null where no such band was found.", "The values without an axis are for grains of all orientations side by side.", "While one sign of carrier conducts, the coefficient depends on how the relaxation time changes with energy, and not on its length. The second set of values has scattering in proportion to the density of states, which in doped crystals missed measurements by more, nearly always falling short, and sometimes had the wrong sign. Among undoped semimetals it had the measured sign in CoSi, NbP, NbAs, TaAs and ScAs, but on r²SCAN's bands not in Fe₂VAl.", "Doping only moves the Fermi level in the static crystal's bands, which is crude at 10²¹ per cm³. Phonon drag and polarons are left out, and whether the crystal can be so doped or so heated isn't calculated.", "The remaining notes are on the crystal's structure and ground state.", "r²SCAN binds trivalent Yb too weakly, by about 0.6 eV for each Yb atom beyond its usual error, and divalent YbCl₂ by 0.4, in our tests against measurement. It also puts Yb's filled 4f levels too high, which narrows the gap of a compound of divalent Yb or closes it."], "caution": "Some of these results are doubtful; see the notes after them.", "structure": {"cell": {"a": 4.352, "c": 6.931}, "sites": [["Yb", "1a", 0, 0, 0], ["Mg", "1b", 0, 0, 0.5], ["Ga", "2h", "1/3", "2/3", 0.2118], ["Ga", "2i", "2/3", "1/3", 0.3027]], "relaxed_in": "r²SCAN", "starting_structure": "a calculated one from the Open Quantum Materials Database"}, "values": {"net_doping_per_cm3": [1e+18, 1e+19, 1e+20, 1e+21], "seebeck_coefficient_microvolt_per_K": {"300 K": [-32, -32, -33, -35], "600 K": [-54, -54, -55, -60], "900 K": [-64, -64, -64, -69]}, "seebeck_coefficient_with_scattering_by_density_of_states_microvolt_per_K": {"300 K": [-40, -40, -41, -56], "600 K": [-74, -74, -75, -85], "900 K": [-83, -84, -84, -92]}, "seebeck_coefficient_by_axis_microvolt_per_K": {"a": {"300 K": [-36, -36, -36, -40], "600 K": [-59, -59, -60, -66], "900 K": [-68, -68, -69, -75]}, "c": {"300 K": [-14, -14, -14, -12], "600 K": [-23, -23, -24, -27], "900 K": [-29, -29, -29, -32]}}, "conductivity_over_relaxation_time_1e18_per_ohm_m_s": {"300 K": [150, 150, 150, 120], "600 K": [170, 170, 170, 150], "900 K": [210, 210, 200, 190]}, "conductivity_over_relaxation_time_by_axis_1e18_per_ohm_m_s": {"a": {"300 K": [190, 190, 180, 140], "600 K": [220, 220, 220, 190], "900 K": [270, 270, 270, 240]}, "c": {"300 K": [68, 68, 68, 63], "600 K": [72, 72, 72, 68], "900 K": [76, 76, 75, 72]}}, "undoped_seebeck_coefficient_microvolt_per_K": {"300 K": -32, "600 K": -54, "900 K": -64}, "undoped_seebeck_coefficient_with_scattering_by_density_of_states_microvolt_per_K": {"300 K": -40, "600 K": -74, "900 K": -83}, "undoped_seebeck_coefficient_by_axis_microvolt_per_K": {"a": {"300 K": -36, "600 K": -59, "900 K": -68}, "c": {"300 K": -14, "600 K": -23, "900 K": -29}}, "undoped_conductivity_over_relaxation_time_1e18_per_ohm_m_s": {"300 K": 150, "600 K": 170, "900 K": 210}, "undoped_conductivity_over_relaxation_time_by_axis_1e18_per_ohm_m_s": {"a": {"300 K": 190, "600 K": 220, "900 K": 270}, "c": {"300 K": 68, "600 K": 72, "900 K": 76}}, "undoped_carriers_of_each_sign_per_cm3": {"300 K": 1.2e+21, "600 K": 1.6e+21, "900 K": 2.1e+21}, "fermi_level_below_the_valence_band_top_eV": {"300 K": [0.96, 0.96, 0.96, 1.01], "600 K": [0.93, 0.93, 0.93, 0.97], "900 K": [0.88, 0.88, 0.88, 0.91]}, "conductivity_mass_in_electron_masses": {"300 K": [0.57, 0.57, 0.59, 0.84], "600 K": [0.77, 0.78, 0.8, 1.1], "900 K": [1.1, 1.1, 1.2, 1.5]}, "seebeck_mass_in_electron_masses": {"300 K": [null, null, null, null], "600 K": [0.099, 0.098, null, null], "900 K": [0.31, 0.31, 0.3, 0.23]}, "overlap_of_these_bands_eV": 1.17}, "ground_state": {"method": "r²SCAN", "program": "dft", "energy_above_hull_meV_per_atom": 0, "magnetic_order": "none"}, "notes_on_the_results": {"notes": ["The undoped crystal's own electrons and holes change the coefficient by 10 μV/K or more up to 10²¹ per cm³ at 300 K, up to 10²¹ at 600 K and up to 10²¹ at 900 K, and the second set's often at heavier doping and lower temperature too. Those values, of which some even have their sign reversed, hang on the overlap, and on giving electrons and holes the same relaxation time. r²SCAN can close a real gap. HSE06 gives these bands no gap.", "The bands have an overlap of 1.17 eV, against an overlap of 1.40 eV without spin–orbit coupling. A narrow gap or an overlap can change much with the method, and these results with it. r²SCAN puts empty f bands too low and filled ones too high, so these results would be unreliable if the narrow f bands of Yb lay near a band edge, which this calculation doesn't tell.", "Within 0.3 eV of their top, the valence bands have maxima at Γ (one valley) and at Γ (one valley, 0.06 eV lower).", "BoltzTraP2 interpolated the bands from 754 k-points that symmetry leaves distinct, and misses further points in and around the overlap by about 4 meV.", "If the real crystal has a gap, even HSE06 may leave it too narrow or closed, since the structure was relaxed without one, which can move the bonds that set it.", "The undoped values hang on the overlap, and the coefficient above all on the assumption that electrons and holes have the same relaxation time.", "No doping that was calculated gives the coefficient the carriers' own sign, so they have no power factor."]}, "run_times": {"this_property": ["r²SCAN+SOC single point with band energies, 4 runs (6 atoms, 600 k-points): from 14 s (bands at 48 k-points) to 46 s (bands at 248 k-points) on 16 vCPUs (AMD EPYC), summing to 2.2 min.", "BoltzTraP2, band interpolation and Boltzmann transport (6 atoms, 28 bands, 754 irreducible k-points): 74 s on 4 vCPUs (AMD EPYC).", "BoltzTraP2, band interpolation and search for valleys (6 atoms, 28 bands, 754 irreducible k-points): 46 s on 4 vCPUs (AMD EPYC).", "Together these used 43 vCPU-minutes."]}}